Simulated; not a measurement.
{"material": "amorphous SiO₂/largely crystalline HfO₂ with an oxide layer of 75% Y and 25% B", "family": "dipole layers between amorphous silica and largely crystalline hafnia", "design": {"dopant": "Y", "codopant": "B", "share": 25}, "added_cations_1e14_per_cm2": {"B": 1.81, "Y": 5.44}, "method": "Learned potentials made this structure. NEP89 quenched the two films, and PET-MAD relaxed them, and then, with every mass set to 25 u, melted the middle of the stack at 5000 K, held it at 3200 K for 4.5 ps, cooled it to 1400 K in 9 ps and then to 100 K, and relaxed it. r²SCAN at 500 eV (PAW, Γ point, dipole correction) then relaxed it for up to 12 steps, towards 0.12 eV/Å. Atoms tagged 0 stayed where the potentials put them, and those tagged 2 moved as one body. The undoped stacks' and crystalline oxides' values were calculated beforehand in the DFT code, with the same PAW files. A threshold shift is the vacuum step of a blank, which is the same stack with a layer of HfO₂, less this stack's.", "check_against_measurements": "This method missed its check: for six elements, differences between mean shifts were 0.32 V off, where 0.25 was allowed and predicting no change gives 0.44. That supports a large change's direction, and not its size. The other quantities are unchecked. No measured shift was compared for B. Measured with Y alone, in other stacks: −0.14 V for 0.1 nm of its oxide, and −0.22 V for 0.7 nm (Zheng et al., IEEE Transactions on Electron Devices, 2022).", "limits": "There is no silicon channel, gate metal or fixed charge, and the layer was put at the interface by hand. The potentials have no explicit long-range electrostatics. PET-MAD's energies favour large dipoles more than r²SCAN's do, so it probably exaggerates differences between layers. The slab's free faces can set its gap. The melt's height is fixed by an assumed volume for each oxide, which the added thickness mostly repeats.", "note": "This is one small glass. Its step scatters from glass to glass by 0.6 to 1.2 V, depending on the layer, so only the mean of many is a prediction. A state's shares are as the DFT code divides it among the atoms, and another division would give other shares.", "zero_of_the_shifts": "The blank only adds HfO₂ to HfO₂, which should shift nothing, yet its vacuum step lies 0.26 ± 0.05 V from that of the stack with no layer, for an unknown cause. So the zero of these shifts is unsure by about that much, and those from the blank were mostly more negative than the measured ones.", "threshold_shift_of_all_cells_V": {"mean": -0.289, "standard_error": 0.069, "cells": 127, "mean_from_the_stack_with_no_layer": -0.021}, "r2SCAN": {"vacuum_step_hafnia_less_silica_eV": -1.619, "slab_gap_eV": 4.341, "highest_filled_state_shares": {"O": 0.95, "Si": 0.02, "Hf": 0.01, "Y": 0.01, "B": 0.0}, "lowest_empty_state_shares": {"O": 0.4, "Si": 0.0, "Hf": 0.6, "Y": 0.0, "B": 0.0}, "threshold_shift_V": -0.384, "largest_force_left_eV_per_angstrom": 0.108, "dopants": {"B": {"effective_coordination_number": 2.93, "oxygen_bond_angstrom": 1.377, "share_of_its_oxygens_on_Si": 0.4, "share_of_its_oxygens_on_Hf": 0.2}, "Y": {"effective_coordination_number": 5.25, "oxygen_bond_angstrom": 2.301, "share_of_its_oxygens_on_Si": 0.42, "share_of_its_oxygens_on_Hf": 0.5}}, "Si_O_Si_bridges": 42, "oxygens_on_one_Si": 13, "O_O_bonds": 0}, "structure_from_the_learned_potentials": {"cell_angstrom": [10.5, 10.5, 30.0], "elements": "O O Si O Si Si Si O O O O Si O O O O O O O Si O Si O Si O Si Si O O Si O Si O O O O O Si O O Si O Si Si O O Si O O O O Si Si O O O Si O Si O O O O O O O O Si O Si Si O Hf O O Hf O Hf O O Hf O Hf O O O O O Hf Hf O O Hf O O O O Hf O O Hf O O O O O O O Hf Hf O O O O Hf O Hf O Hf Hf O O Hf Hf Hf O O Hf O O Hf O Hf O O O O Hf O Hf O O O O Y O O Y O Y O Y B Y O O Y O O O O B O O", "tags": "01110001101101101001010101101101101111000100010111111011000110001001110122111111122221211221121121211211112212212122222112221121222221112211212111111111111111111111", "positions_angstrom": [[1.367, 3.552, 9.364], [8.778, 8.516, 16.675], [6.874, 4.821, 9.909], [8.718, 5.886, 17.081], [2.68, 0.043, 7.569], [1.785, 3.06, 7.868], [7.221, 2.867, 6.253], [7.071, 10.338, 14.534], [2.773, 8.219, 13.401], [1.906, 1.447, 7.801], [6.75, 9.84, 11.862], [2.61, 7.25, 11.957], [5.672, 4.278, 8.956], [0.807, 7.888, 12.059], [9.587, 3.009, 16.328], [3.459, 10.0, 8.915], [4.755, 10.339, 13.272], [0.466, 3.497, 6.943], [2.461, 7.602, 8.895], [3.588, 9.506, 14.033], [6.526, 1.433, 5.852], [9.671, 7.226, 17.068], [8.234, 2.994, 7.605], [7.912, 10.096, 10.792], [9.153, 5.465, 6.875], [4.608, 5.003, 11.787], [0.14, 3.309, 13.2], [6.089, 9.77, 7.086], [8.474, 1.125, 10.89], [6.334, 0.227, 13.165], [8.081, 5.749, 9.194], [0.228, 9.18, 11.229], [1.081, 3.69, 11.951], [5.876, 3.805, 6.466], [0.821, 10.491, 11.981], [3.796, 6.198, 12.486], [5.929, 5.599, 11.008], [1.947, 4.371, 10.739], [10.291, 7.312, 8.188], [7.688, 7.738, 7.663], [4.943, 3.433, 7.777], [0.536, 1.864, 13.821], [8.811, 6.591, 7.996], [9.366, 3.856, 6.723], [3.839, 0.305, 6.421], [3.497, 8.292, 11.016], [5.399, 0.698, 6.818], [3.566, 4.093, 10.892], [0.412, 4.292, 14.489], [8.493, 6.587, 14.254], [5.169, 4.045, 12.977], [0.553, 3.774, 16.097], [7.953, 2.413, 11.764], [5.242, 8.067, 8.876], [7.514, 3.565, 10.715], [5.237, 3.931, 17.67], [3.756, 8.474, 9.447], [8.5, 3.417, 5.333], [6.584, 8.789, 8.253], [4.686, 6.877, 17.007], [1.624, 2.533, 16.325], [1.533, 9.385, 7.273], [3.312, 3.668, 7.566], [7.314, 9.8, 9.302], [4.081, 9.02, 15.496], [0.505, 9.265, 9.665], [5.182, 1.82, 8.008], [0.96, 0.343, 13.556], [9.104, 3.116, 12.692], [5.527, 4.15, 14.527], [1.046, 8.33, 8.451], [10.428, 9.984, 14.482], [8.431, 9.649, 23.132], [4.933, 0.584, 24.659], [4.625, 5.344, 15.214], [1.394, 0.164, 19.308], [1.451, 9.401, 20.977], [4.689, 5.587, 18.648], [8.305, 9.382, 20.983], [4.736, 6.788, 20.507], [10.213, 2.796, 20.513], [10.179, 5.516, 22.851], [1.427, 4.397, 23.136], [3.181, 0.261, 22.848], [3.18, 5.508, 22.841], [2.435, 0.169, 14.175], [10.181, 0.266, 22.84], [1.053, 4.966, 17.06], [1.342, 5.397, 19.073], [6.681, 6.984, 24.233], [1.429, 0.583, 24.661], [2.853, 6.773, 18.665], [4.933, 10.474, 19.138], [1.427, 3.025, 24.61], [3.013, 4.196, 18.946], [6.648, 9.187, 18.864], [4.926, 3.026, 24.614], [8.472, 5.432, 19.073], [3.179, 2.982, 22.654], [8.552, 1.659, 20.758], [6.86, 2.966, 20.545], [8.428, 5.836, 24.667], [3.17, 9.283, 18.985], [1.299, 6.848, 20.663], [1.461, 4.196, 20.974], [1.435, 1.674, 20.73], [10.18, 8.239, 22.654], [6.68, 8.238, 22.65], [6.592, 7.869, 20.474], [10.181, 6.986, 24.238], [4.93, 5.835, 24.656], [8.461, 6.893, 20.566], [10.181, 2.99, 22.653], [8.426, 4.229, 21.048], [3.181, 6.981, 24.229], [3.18, 8.234, 22.645], [10.182, 1.733, 24.234], [6.682, 0.265, 22.842], [6.681, 1.731, 24.238], [3.071, 2.958, 20.544], [10.259, 1.439, 18.827], [8.432, 0.583, 24.66], [1.43, 9.648, 23.132], [3.181, 1.731, 24.238], [10.123, 8.072, 20.545], [7.567, 3.618, 18.746], [8.43, 8.278, 24.606], [3.071, 7.926, 20.528], [4.93, 8.276, 24.603], [8.432, 3.025, 24.608], [4.93, 4.393, 23.135], [6.681, 5.512, 22.844], [8.431, 4.4, 23.138], [4.975, 3.808, 20.869], [10.17, 4.265, 19.165], [6.588, 6.252, 19.037], [1.433, 8.276, 24.604], [4.932, 9.647, 23.132], [4.933, 9.338, 20.968], [8.385, 0.238, 19.336], [1.432, 5.835, 24.662], [6.782, 1.776, 12.731], [6.675, 2.986, 22.657], [10.249, 6.97, 18.641], [2.604, 8.31, 16.951], [5.409, 2.764, 15.331], [7.088, 4.685, 14.829], [10.29, 0.85, 16.484], [6.355, 1.211, 19.759], [10.18, 7.843, 14.14], [1.498, 10.258, 17.308], [6.712, 9.417, 16.393], [5.223, 6.39, 15.858], [3.818, 2.376, 16.972], [9.108, 9.101, 11.341], [8.063, 0.752, 17.31], [7.353, 2.911, 16.718], [6.436, 6.923, 15.414], [0.533, 7.443, 16.126], [3.436, 1.455, 19.168], [10.096, 9.539, 19.184], [7.421, 6.076, 14.827], [5.122, 0.483, 17.235], [1.837, 5.987, 10.985]]}, "structure_after_r2SCAN": {"cell_angstrom": [10.5, 10.5, 30.0], "elements": "O O Si O Si Si Si O O O O Si O O O O O O O Si O Si O Si O Si Si O O Si O Si O O O O O Si O O Si O Si Si O O Si O O O O Si Si O O O Si O Si O O O O O O O O Si O Si Si O Hf O O Hf O Hf O O Hf O Hf O O O O O Hf Hf O O Hf O O O O Hf O O Hf O O O O O O O Hf Hf O O O O Hf O Hf O Hf Hf O O Hf Hf Hf O O Hf O O Hf O Hf O O O O Hf O Hf O O O O Y O O Y O Y O Y B Y O O Y O O O O B O O", "tags": "01110001101101101001010101101101101111000100010111111011000110001001110122111111122221211221121121211211112212212122222112221121222221112211212111111111111111111111", "positions_angstrom": [[1.367, 3.552, 9.364], [8.612, 8.468, 16.512], [6.87, 4.834, 9.895], [8.498, 5.852, 16.917], [2.68, 0.043, 7.569], [1.785, 3.06, 7.868], [7.221, 2.867, 6.253], [6.993, 10.397, 14.499], [2.751, 8.175, 13.397], [1.906, 1.447, 7.801], [6.74, 9.802, 11.857], [2.583, 7.234, 11.939], [5.672, 4.278, 8.956], [0.788, 7.869, 12.036], [9.337, 2.895, 16.17], [3.459, 10.0, 8.915], [4.696, 10.31, 13.204], [0.466, 3.497, 6.943], [2.461, 7.602, 8.895], [3.556, 9.474, 13.999], [6.526, 1.433, 5.852], [9.485, 7.162, 16.906], [8.234, 2.994, 7.605], [7.903, 10.077, 10.792], [9.153, 5.465, 6.875], [4.595, 5.019, 11.699], [0.092, 3.246, 13.124], [6.089, 9.77, 7.086], [8.451, 1.106, 10.861], [6.27, 0.231, 13.11], [8.081, 5.749, 9.194], [0.236, 9.173, 11.22], [1.089, 3.646, 11.926], [5.876, 3.805, 6.466], [0.881, 10.468, 11.935], [3.783, 6.189, 12.433], [5.926, 5.647, 10.963], [1.93, 4.366, 10.724], [10.291, 7.312, 8.188], [7.688, 7.738, 7.663], [4.943, 3.433, 7.777], [0.471, 1.799, 13.741], [8.811, 6.591, 7.996], [9.366, 3.856, 6.723], [3.839, 0.305, 6.421], [3.468, 8.296, 11.012], [5.399, 0.698, 6.818], [3.553, 4.125, 10.798], [0.283, 4.222, 14.414], [8.293, 6.518, 14.109], [5.146, 4.004, 12.832], [0.309, 3.66, 15.997], [7.905, 2.396, 11.708], [5.242, 8.067, 8.876], [7.482, 3.561, 10.678], [5.005, 3.816, 17.512], [3.756, 8.474, 9.447], [8.5, 3.417, 5.333], [6.584, 8.789, 8.253], [4.464, 6.754, 16.861], [1.368, 2.42, 16.262], [1.533, 9.385, 7.273], [3.312, 3.668, 7.566], [7.314, 9.8, 9.302], [4.066, 8.987, 15.459], [0.505, 9.265, 9.665], [5.182, 1.82, 8.008], [0.935, 0.29, 13.519], [9.062, 3.084, 12.617], [5.393, 4.079, 14.401], [1.046, 8.33, 8.451], [10.366, 9.906, 14.366], [8.187, 9.5, 22.945], [4.689, 0.436, 24.472], [4.461, 5.268, 15.044], [1.177, 0.054, 19.143], [1.238, 9.28, 20.792], [4.441, 5.46, 18.487], [8.041, 9.234, 20.797], [4.49, 6.664, 20.338], [9.971, 2.681, 20.327], [9.934, 5.368, 22.663], [1.182, 4.249, 22.949], [2.937, 0.112, 22.66], [2.935, 5.36, 22.654], [2.393, 0.123, 14.186], [9.937, 0.118, 22.652], [0.8, 4.874, 16.931], [1.108, 5.289, 18.912], [6.436, 6.836, 24.045], [1.184, 0.434, 24.473], [2.608, 6.673, 18.487], [4.71, 10.37, 18.951], [1.182, 2.876, 24.423], [2.772, 4.075, 18.765], [6.381, 9.04, 18.665], [4.681, 2.878, 24.427], [8.221, 5.306, 18.861], [2.934, 2.834, 22.467], [8.319, 1.545, 20.608], [6.617, 2.845, 20.361], [8.184, 5.688, 24.479], [2.961, 9.177, 18.787], [1.074, 6.728, 20.516], [1.219, 4.069, 20.792], [1.202, 1.558, 20.558], [9.935, 8.091, 22.466], [6.435, 8.089, 22.462], [6.357, 7.734, 20.29], [9.936, 6.838, 24.051], [4.686, 5.687, 24.468], [8.24, 6.766, 20.348], [9.937, 2.842, 22.465], [8.177, 4.101, 20.865], [2.936, 6.833, 24.042], [2.936, 8.086, 22.458], [9.937, 1.584, 24.047], [6.437, 0.117, 22.655], [6.437, 1.582, 24.05], [2.83, 2.841, 20.361], [10.025, 1.33, 18.674], [8.187, 0.435, 24.473], [1.186, 9.5, 22.944], [2.936, 1.583, 24.051], [9.899, 7.938, 20.361], [7.341, 3.475, 18.56], [8.185, 8.13, 24.418], [2.842, 7.815, 20.34], [4.685, 8.128, 24.416], [8.188, 2.876, 24.42], [4.685, 4.245, 22.948], [6.437, 5.364, 22.657], [8.186, 4.252, 22.95], [4.733, 3.692, 20.687], [9.926, 4.175, 19.007], [6.336, 6.1, 18.889], [1.188, 8.128, 24.417], [4.687, 9.499, 22.944], [4.69, 9.215, 20.782], [8.162, 0.124, 19.206], [1.188, 5.687, 24.474], [6.71, 1.765, 12.642], [6.431, 2.838, 22.47], [10.073, 6.901, 18.461], [2.408, 8.216, 16.764], [5.197, 2.682, 15.162], [6.932, 4.607, 14.782], [10.048, 0.731, 16.356], [6.121, 1.066, 19.649], [9.963, 7.778, 13.996], [1.273, 10.136, 17.147], [6.5, 9.314, 16.264], [5.041, 6.304, 15.718], [3.576, 2.29, 16.809], [9.113, 9.103, 11.358], [7.848, 0.614, 17.209], [7.079, 2.674, 16.575], [6.263, 6.846, 15.318], [0.336, 7.349, 15.947], [3.207, 1.336, 19.005], [9.872, 9.44, 19.043], [7.256, 5.996, 14.746], [4.987, 0.505, 17.093], [1.789, 5.977, 10.989]]}, "run_times": ["melt and quench of 2 cells with the learned potential PET-MAD, 64 runs (164 atoms): 1,966 to 5,581 s each on 4 vCPUs (AMD EPYC, Intel Xeon).", "r²SCAN relaxation, 127 runs (164 atoms): 121 to 955 s each on 16 vCPUs (AMD EPYC, Intel Xeon).", "HSE06 single point, 4 runs (164 atoms): 541 to 671 s each on 16 vCPUs (AMD EPYC)."]}